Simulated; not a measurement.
{"formula": "ZnC4O4·2H2O", "space_group": "C2/c", "property": "vacancy", "of": {"defect": "H vacancy", "site": ["H", "8f", 0.0268, 0.1862, 0.941], "charge": 0}, "method": {"name": "r²SCAN supercell, relaxed in a fixed cell", "program": "dft", "known_error": "In 25 pure metals the vacancy's energy was 0.3 eV from the measured one on average and up to 1.1 eV off, and five vacancies other than O's in compounds with a gap were 0.2 to 1.1 eV too low; no alloy or metallic compound was checked, and of magnetic compounds only two oxides, whose O vacancies were 0.3 and 0.9 eV too high."}, "notes": ["It is in a supercell of 120 atoms that repeats every 10.6 Å.", "In the compound the chemical potential of H is at most its element's, and wherever it is lower, the vacancy costs less by as much.", "Only the neutral defect was calculated, though in a crystal with a gap a charged one may cost less.", "An element's sites are numbered in the order in which the structure lists them.", "The remaining notes are on the crystal's structure and ground state.", "The gap in r²SCAN is typically 20 to 30% too narrow, by our tests."], "values": {"formation_energy_with_its_atom_put_in_its_element_eV": 3.16, "the_same_with_no_atom_moved_eV": 3.29, "element_as": "H₂ molecules", "change_of_net_moment_muB": 1.0}, "structure": {"cell": {"a": 13.133, "b": 7.17, "c": 7.753, "beta": 123.65}, "sites": [["Zn", "4c", 0.25, 0.25, 0], ["H", "8f", 0.0268, 0.1862, 0.941], ["H", "8f", 0.1388, 0.0782, 0.1329], ["C", "8f", 0.0417, 0.3716, 0.3401], ["C", "8f", 0.1397, 0.3817, 0.5564], ["O", "8f", 0.1068, 0.1293, 0.9952], ["O", "8f", 0.1257, 0.2876, 0.6797], ["O", "8f", 0.2301, 0.4824, 0.6057]], "relaxed_in": "r²SCAN", "starting_structure": "a measured one from the Crystallography Open Database"}, "ground_state": {"method": "r²SCAN", "program": "dft", "energy_above_hull_meV_per_atom": 222, "magnetic_order": "none"}, "notes_on_the_results": {"notes": ["Of the sites that DFT relaxed, the cheapest is H1.", "Relaxing moves the nearest atom, O, by 0.29 Å outwards. The distances that shorten by 0.4 Å or more, to under 3.6 Å, are 1 O–O from 2.73 to 2.31 Å, 1 C–H from 3.26 to 2.49 Å, 1 C–H from 3.30 to 2.66 Å, 1 H–O from 3.30 to 2.63 Å, 1 C–H from 3.78 to 3.01 Å, 1 H–O from 3.42 to 2.98 Å and 2 more, which may include new bonds. One further H atom moves by 0.8 Å.", "The crystal's gap in r²SCAN is 4.21 eV, and the vacancy leaves 1.0 empty states in it, about 1.6 eV above the valence band.", "A learned potential (PET-OMat) gave DFT its first guesses, and found no other low minimum by pushing the atoms around this vacancy. From the undistorted crystal, DFT reached the same energy. Also relaxed: H2 from its first guess, at the same energy (its largest move is H's 1.07 Å); H2 from a pushed guess, whose vacancy moves to a neighbouring H1 site, 0.06 eV higher."]}, "run_times": {"this_property": ["The learned potential PET-OMat, relaxations of a supercell with a vacancy (119 atoms, 2 defect positions): 11 min on 16 vCPUs (AMD EPYC).", "r²SCAN relaxation in a fixed cell, 11 runs (4 k-points): from 23 s (120 atoms, 6 steps) to 1.7 min (119 atoms, spin-polarised, 13 steps) on 16 vCPUs (AMD EPYC), summing to 12 min.", "r²SCAN single point, 16 runs: from 6 s (30 atoms, 72 k-points) to 1.9 min (119 atoms, 18 k-points, spin-polarised) on 16 vCPUs (AMD EPYC), summing to 9.4 min.", "r²SCAN single point (30 atoms, 16 k-points): 7 s on 4 vCPUs (AMD EPYC).", "Together these used 8.7 vCPU-hours.", "Its runs, timed or not, include those on the perfect crystal, but not any shared ones behind its element's energy."]}}